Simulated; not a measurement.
{"formula": "Ca8NiAg2", "space_group": "C2/m", "property": "plasma frequency and Fermi velocity", "method": {"name": "r²SCAN", "program": "The DFT code and BoltzTraP2 26.3.1", "known_error": "In our tests on 28 metals, its plasma frequencies missed the measured ones by 13% in the median and were mostly too high, most of all in the magnets Fe and FeSn, at 1.7 and 2.6 times the measured."}, "notes": ["BoltzTraP2 interpolated the bands from 3542 irreducible k-points. The sums over the Fermi surface are at 300 K, without spin–orbit coupling. The plasma frequency is Drude's, unscreened. All electrons are taken to have one mean free path λ, which isn't calculated. Correlations that make electrons heavier are left out."], "values": {"plasma_frequency_eV": 3.09, "rms_fermi_velocity_1e5_m_per_s": 4.08, "resistivity_times_mean_free_path_1e-16_ohm_m2": 22.9, "lowest_plasma_frequency_eV": 2.72, "highest_plasma_frequency_eV": 3.52, "resistivity_times_mean_free_path_along_best_axis_1e-16_ohm_m2": 18.3, "resistivity_times_mean_free_path_along_worst_axis_1e-16_ohm_m2": 28.1}, "structure": {"cell": {"a": 22.569, "b": 4.177, "c": 7.844, "beta": 92.38}, "sites": [["Ca", "4i", 0.104, 0, 0.5224], ["Ca", "4i", 0.1225, 0, 0.0169], ["Ca", "4i", 0.2651, 0, 0.2912], ["Ca", "4i", 0.4939, 0, 0.7705], ["Ni", "2a", 0, 0, 0], ["Ag", "4i", 0.3367, 0, 0.695]], "relaxed_in": "r²SCAN", "starting_structure": "a calculated one from the Alexandria database"}, "ground_state": {"method": "r²SCAN", "program": "dft", "energy_above_hull_meV_per_atom": 61, "magnetic_order": "none"}, "notes_on_the_results": {"notes": ["The plasma frequency is 3.52 eV at 13° from c, 2.97 along b and 2.72 at 13° from the normal to the bc plane, with a root mean square of 3.09. On their own k-mesh, these sums have 0.74 states per eV and atom at the Fermi level.", "The resistivity times λ is 18.3 × 10⁻¹⁶ Ω m² at 9° from c, 24.6 along b and 28.1 at 9° from the normal to the bc plane, with a harmonic mean of 22.9."]}, "run_times": {"this_property": ["r²SCAN single point with band energies, 11 runs (11 atoms, 120 k-points): from 15 s (bands at 64 k-points) to 54 s (bands at 1,181 k-points) on 16 vCPUs (AMD EPYC), summing to 6.4 min.", "BoltzTraP2, band interpolation and Boltzmann transport, 4 runs (11 atoms): from 2 s (7 bands, 64 irreducible k-points) to 6 s (8 bands, 1,278 irreducible k-points) on 4 vCPUs (AMD EPYC), summing to 17 s.", "BoltzTraP2, band interpolation and Boltzmann transport (11 atoms, 8 bands, 3,542 irreducible k-points): 38 s on 32 vCPUs (AMD EPYC).", "Together these used 2.1 vCPU-hours."]}}